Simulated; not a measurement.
{"formula": "Li2IrO3", "space_group": "P-1", "property": "the elastic constants, and the bulk, shear and Young's moduli, in a hybrid", "method": {"name": "small strains in a hybrid, starting from the crystal as relaxed in B3LYP", "program": "dft", "run_in": "B3LYP", "as_run": ["The DFT code strained the relaxed crystal in B3LYP. Its stresses are corrected for a coarse k-mesh by runs of r²SCAN."], "by_quantity": ["bulk modulus: B3LYP, Hill's mean"], "in_general": "The crystal is strained slightly along each independent direction, in the hybrid that relaxed it and its own magnetic order. Each cell's atoms are relaxed on a coarse k-mesh, and r²SCAN's change of stress on a fine one corrects for that, except in a magnetic or correlated insulator, or where a strain nearly closes r²SCAN's gap. The moduli are Hill's means at 0 K. The DFT code relaxes the crystal and each strained cell's atoms, and gives the stresses. Our own scripts combine them and fit the constants."}, "notes": ["The DFT code strained the relaxed crystal in B3LYP. Its stresses are corrected for a coarse k-mesh by runs of r²SCAN."], "values": {"bulk_modulus_in_GPa": 125, "shear_modulus_in_GPa": 62, "Young's_modulus_in_GPa": 161}, "structure": {"cell": {"a": 4.976, "b": 4.992, "c": 5.102, "alpha": 80.68, "beta": 72.91, "gamma": 64.83}, "sites": [["Li", "1a", 0, 0, 0], ["Li", "1f", 0.5, 0, 0.5], ["Li", "2i", 0.1432, 0.6895, 0.504], ["Ir", "2i", 0.347, 0.3466, 0.9978], ["O", "2i", 0.0651, 0.3527, 0.7816], ["O", "2i", 0.2755, 0.9999, 0.2188], ["O", "2i", 0.4026, 0.6838, 0.7425]], "relaxed_in": "B3LYP", "starting_structure": "a calculated one from the Open Quantum Materials Database"}, "notes_on_the_results": {"notes": ["Elastic constants in GPa (atoms relaxed under strains of about 1%, x along a and y in the plane of a and b): C₁₁ = 307, C₁₂ = 109, C₁₃ = 50.0, C₂₂ = 261, C₂₃ = 70.4, C₃₃ = 186, C₄₄ = 42.6, C₅₅ = 42.7, C₆₆ = 98.0, C₁₄ = −1.4, C₁₅ = 2.6, C₁₆ = 27.0, C₂₄ = −21.9, C₂₅ = 12.8, C₂₆ = 15.3, C₃₄ = −19.2, C₃₅ = 5.0, C₃₆ = −11.2, C₄₅ = 6.7, C₄₆ = 17.6, C₅₆ = −12.0.", "A polycrystal, by Hill's mean: bulk modulus 125 GPa, shear modulus 62.5 GPa, Young's modulus 161 GPa, Poisson's ratio 0.29.", "Held at B3LYP's lattice and not its own, and with its atoms relaxed, r²SCAN gives a bulk modulus of 114 GPa and a shear modulus of 63.0 GPa."]}, "run_times": {"this_calculation": ["r²SCAN relaxation in a fixed cell for the elastic constants, 13 runs (24 atoms, 280 k-points): from 46 s (8 steps) to 80 s (9 steps) on 16 vCPUs (AMD EPYC), summing to 12 min.", "B3LYP relaxation in a fixed cell for the elastic constants, 12 runs (24 atoms, 50 k-points): from 36 s (4 steps) to 90 s (6 steps) on 16 vCPUs, summing to 11 min.", "r²SCAN single point for the elastic constants, 12 runs (24 atoms, 50 k-points): 8 to 9 s each on 4 vCPUs (AMD EPYC), summing to 1.7 min.", "r²SCAN single point for the elastic constants, 12 runs (24 atoms, 280 k-points): 10 to 16 s each on 16 vCPUs (AMD EPYC), summing to 2.3 min.", "Together these used 6.8 vCPU-hours."]}}